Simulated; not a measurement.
{"formula": "Ca2Pt4P3", "space_group": "I-4m2", "property": "plasma frequency and Fermi velocity", "method": {"name": "r²SCAN", "program": "The DFT code and BoltzTraP2 26.3.1", "known_error": "In our tests on 28 metals, its plasma frequencies missed the measured ones by 13% in the median and were mostly too high, most of all in the magnets Fe and FeSn, at 1.7 and 2.6 times the measured."}, "notes": ["BoltzTraP2 interpolated the bands from 918 irreducible k-points. The sums over the Fermi surface are at 300 K, without spin–orbit coupling. The plasma frequency is Drude's, unscreened. All electrons are taken to have one mean free path λ, which isn't calculated. Correlations that make electrons heavier are left out."], "values": {"plasma_frequency_eV": 2.94, "rms_fermi_velocity_1e5_m_per_s": 3.02, "resistivity_times_mean_free_path_1e-16_ohm_m2": 20.4, "lowest_plasma_frequency_eV": 1.94, "highest_plasma_frequency_eV": 3.33, "resistivity_times_mean_free_path_along_best_axis_1e-16_ohm_m2": 15.9, "resistivity_times_mean_free_path_along_worst_axis_1e-16_ohm_m2": 46.0}, "structure": {"cell": {"a": 4.106, "c": 19.044}, "sites": [["Ca", "4e", 0, 0, 0.1292], ["Pt", "4e", 0, 0, 0.306], ["Pt", "4f", 0, 0.5, 0.5], ["P", "2c", 0, 0.5, 0.25], ["P", "4e", 0, 0, 0.4258]], "relaxed_in": "r²SCAN", "starting_structure": "a calculated one, made by putting other elements into a structure from the Materials Project or the Crystallography Open Database and relaxing it with the learned potential PET-OMat"}, "ground_state": {"method": "r²SCAN", "program": "dft", "energy_above_hull_meV_per_atom": 12, "magnetic_order": "none"}, "notes_on_the_results": {"notes": ["The plasma frequency is 3.33 eV in the ab plane and 1.94 along c, with a root mean square of 2.94. On their own k-mesh, these sums have 0.65 states per eV and atom at the Fermi level.", "The resistivity times λ is 15.9 × 10⁻¹⁶ Ω m² in the ab plane and 46.0 along c, with a harmonic mean of 20.4."]}, "run_times": {"this_property": ["r²SCAN single point with band energies (9 atoms, 288 k-points, bands at 60 k-points): 25 s on 4 vCPUs (AMD EPYC).", "r²SCAN single point with band energies, 6 runs (9 atoms, 288 k-points): from 15 s (bands at 157 k-points) to 39 s (bands at 918 k-points) on 16 vCPUs (AMD EPYC), summing to 2.4 min.", "BoltzTraP2, band interpolation and Boltzmann transport, 4 runs (9 atoms, 6 bands): from 4 s (60 irreducible k-points) to 7 s (918 irreducible k-points) on 4 vCPUs (AMD EPYC), summing to 20 s.", "Together these used 42 vCPU-minutes."]}}